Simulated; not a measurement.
{"material": "amorphous Zr₅₆Hf₄₄ oxide", "nominal_atomic_percent": {"Hf": 14.67, "O": 66.67, "Zr": 18.67}, "how_its_cells_were_made": "The learned potential PET-MAD-S 1.6 cooled 6 melts of about 102 atoms (starting temperature 4000 to 4500 K) at 95 to 270 K/ps, with its pressure corrected to DFT's, to 45% of their starting temperature, and then to 300 K in a few ps. VASP, in r²SCAN+rVV10 without spin, then relaxed each glass's atoms and volume at 0 K. Springs kept the hot anions from pairing. So fast a quench leaves more disorder than a real glass has, and the composition may really crystallise or unmix.", "cell": "Number 4 of 6. One cell's values scatter about the glass's.", "atoms_in_the_cell": {"Hf": 15, "O": 68, "Zr": 19}, "structure": {"method": "A learned potential's quench, last relaxed in r²SCAN+rVV10 by our DFT code.", "cubic_cell_side_angstrom": 10.754, "positions_angstrom": {"Hf": [[6.81, 4.03, 3.56], [3.33, 9.85, 5.6], [5.4, 6.65, 2.09], [6.84, 1.54, 0.36], [8.48, 9.49, 5.47], [4.4, 2.76, 2.1], [0.74, 3.32, 8.12], [0.52, 8.91, 7.58], [9.08, 3.93, 10.7], [7.42, 6.58, 5.32], [3.53, 3.14, 5.39], [2.66, 6.3, 7.2], [6.39, 3.92, 7.26], [1.0, 0.95, 5.69], [3.71, 8.06, 9.86]], "O": [[3.75, 9.71, 0.33], [9.22, 8.16, 7.34], [3.05, 1.2, 5.31], [7.37, 10.74, 1.82], [4.13, 9.52, 8.4], [1.5, 8.88, 2.07], [1.02, 5.46, 1.93], [6.19, 4.84, 5.46], [0.38, 3.2, 0.69], [3.68, 6.82, 2.9], [7.34, 0.22, 9.57], [5.33, 4.65, 2.13], [5.15, 6.96, 0.09], [2.46, 8.17, 6.32], [6.47, 1.83, 7.47], [4.21, 6.84, 8.3], [1.88, 10.6, 7.22], [6.77, 8.46, 5.24], [2.01, 2.08, 9.18], [10.44, 4.71, 7.0], [10.25, 10.43, 8.76], [8.73, 5.1, 4.7], [1.83, 8.91, 9.21], [9.56, 9.88, 0.38], [1.44, 10.67, 0.16], [6.69, 2.51, 2.15], [7.65, 8.0, 10.68], [10.72, 1.01, 2.05], [9.12, 7.61, 4.57], [10.23, 1.81, 6.86], [10.65, 1.85, 4.25], [8.24, 5.59, 9.74], [4.8, 0.65, 2.44], [0.8, 6.95, 4.17], [2.57, 1.65, 1.98], [8.3, 3.37, 6.95], [5.0, 2.3, 0.17], [9.98, 2.43, 9.3], [7.51, 0.26, 4.52], [4.41, 1.18, 8.8], [5.2, 10.4, 5.92], [2.34, 4.65, 8.61], [1.68, 10.29, 4.21], [10.13, 7.78, 9.59], [5.12, 2.9, 4.13], [1.55, 2.94, 6.25], [8.86, 4.71, 1.81], [10.66, 4.87, 9.59], [2.77, 3.68, 3.37], [2.14, 7.02, 10.71], [0.28, 4.33, 3.95], [10.57, 9.78, 5.77], [5.6, 4.64, 9.01], [4.37, 3.39, 7.16], [6.33, 8.51, 2.45], [8.82, 1.96, 0.91], [6.61, 8.51, 8.45], [7.51, 6.02, 7.36], [9.96, 7.67, 1.94], [3.98, 9.38, 3.75], [9.31, 9.87, 3.37], [7.55, 2.89, 9.74], [0.8, 6.87, 7.68], [7.98, 10.46, 7.22], [6.94, 6.16, 3.34], [3.21, 4.0, 0.39], [2.97, 5.26, 5.53], [8.31, 2.73, 4.14]], "Zr": [[0.63, 8.62, 0.22], [1.61, 5.06, 0.05], [8.23, 8.82, 1.63], [2.73, 0.13, 9.18], [0.28, 8.83, 3.73], [10.53, 1.03, 0.0], [5.89, 10.16, 3.62], [8.51, 9.22, 9.14], [9.85, 5.9, 3.14], [5.81, 10.6, 7.84], [8.75, 1.16, 2.94], [2.26, 5.71, 3.62], [2.95, 10.41, 2.1], [0.95, 2.77, 2.58], [6.49, 6.61, 9.25], [9.81, 3.46, 5.43], [9.62, 6.18, 8.2], [8.45, 1.63, 8.02], [4.01, 3.22, 9.31]]}}, "density": {"method": "The volume that VASP's r²SCAN+rVV10 gave after the learned potential's quench.", "known_error": "It was 4% from the measured density (root mean square) in 45 oxide glasses and dense films.", "g_per_cm3": 7.34}, "thermal_conductivity": {"method": "Calculated by the harmonic theory of Allen and Feldman, in r²SCAN+rVV10 without spin, by our plane-wave PAW DFT code. That relaxed the cell's atoms again at its volume, to 0.003 eV/Å, and found its force constants by perturbation theory, at 500 eV and Γ. They were interpolated to 4×4×4 wavevectors, with the long-ranged forces of the Born charges. A mode's diffusivity sums its couplings to the others by the heat flux, and we gave that sum's delta function a Gaussian's standard deviation of 1.1 meV, which is four spacings of the lower half of the modes. The modes have Bose–Einstein statistics, and the structure is frozen at every temperature. Anharmonicity, the long free paths of sound waves, any electrons' heat and a film's interfaces are left out.", "known_error": "It usually reads low, and it failed its check on films. For about 55 bulk oxide glasses at room temperature, it gave a median 0.8 of the measured value, and 0.65 to 1.1 for eight in ten. About a quarter of those were measured as diffusivities, which we multiplied by our own heat capacities. For 19 oxide and nitride films the median was 0.8 too, but that range was 0.5 to 1.6, and it predicted the changes between one laboratory's films no better than assuming none. In–Zn and In–Ga–Zn oxides read 0.45 to 0.75, and no oxide of Hf or Zr could be checked. Other temperatures are nearly unchecked, and the cold values can be much lower still, as Si₃N₄'s was at 100 K.", "at_300_k_w_per_m_k": 0.939, "along_x_y_and_z_at_300_k_w_per_m_k": [0.937, 0.991, 0.889], "by_temperature_w_per_m_k": {"100 K": 0.439, "150 K": 0.626, "200 K": 0.766, "250 K": 0.867, "300 K": 0.939, "400 K": 1.03, "500 K": 1.08, "600 K": 1.11}}, "dielectric_response": {"method": "Perturbation theory in r²SCAN+rVV10 by our DFT code, on a shifted 2×2×2 mesh, with the ions' part from the harmonic modes at Γ. One soft mode can dominate that part in a cell.", "known_error": "These weren't themselves checked against measurements. In 356 oxide cells both constants were a median 2% above those of a method in VASP, whose static constant erred by about 25% against measured oxides. That one was 1.6 to 1.8 times too high for five of nine films with much La or Zr, and only 0.4 to 0.6 of the four highest measured constants, those of Nb₂O₅, SrTa₂O₆, LaLuO₃ and a bismuth borate.", "electronic_dielectric_constant": 4.65, "static_dielectric_constant": 23.4, "mean_born_charges_e": {"Hf": 5.04, "O": -2.54, "Zr": 5.12}}, "notes_on_the_results": {"remarks": ["1 of the 6 melts showed Bragg peaks at first, and ended amorphous only when cooled again, faster."]}, "run_times": ["r²SCAN+rVV10 relaxation, perturbation theory with a field and Allen–Feldman sums in our DFT code (102 atoms): 511 s on 16 vCPUs (AMD EPYC)."]}